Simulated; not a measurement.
{"step": "Hf(N(CH3)2)(NH3)* → Hf(NH3)* + N(CH3)2*", "face": "HfN(100)", "about": "Part of a network of reactions for the thermal atomic layer deposition of HfN on itself. The slab was cut from the crystal at rev-vdW-DF2's lattice (a = 4.529 Å), and is 6.9 Å thick, with its lowest 50% of atoms held and Hf and N outermost. In rev-vdW-DF2 it had the lowest surface energy of 6 endings with the film's own formula, of 6 low-index faces that aren't polar, each in its smallest cell. In rev-vdW-DF2's tests of this slab with Cl, CO and an adatom, a finer k-mesh than the energies' moved an energy of adsorption by up to 0.02 eV (1.1%), a wider cell (where the site was the same) by 0.01 eV (0.6%), and more held layers by 0.07 eV (3.0%), where the percentages are of those energies' mean size. Its low work function can bring the program's warning of density in the vacuum, but 7.5 Å more vacuum moved the energies of NH₃, NH₂ and Br by at most 0.001 eV (0.1% of their binding). Vibrations are taken on a rigid slab, so by the reduced mass the stretch of a bond to one of its N, other than H's, can be a quarter or more too low.", "method": "Plane-wave PAW DFT in our DFT code. rev-vdW-DF2 made the structures and vibrations, from starts that learned potentials proposed, and r²SCAN+rVV10, optB88-vdW and RPBE are single points on those structures. optB88-vdW is close kin to rev-vdW-DF2, so their agreement shows little, and RPBE has no dispersion, so it binds large fragments too weakly. A star marks what is adsorbed. Each fragment is alone in its cell on a clean face, where a film that grows is crowded and rough. Energies are electronic, with no zero-point energy unless they say so. The slab is Hf40N40, with its lowest 40 atoms held, in a cell of 1.03 nm² by 25 Å, with a dipole correction. Its k-mesh is 2×2 shifted for structures and 3×3 for energies, which are extrapolated from a Gaussian smearing of 0.2 eV. Each energy had a search for lower electronic states. rev-vdW-DF2's also tested for a magnet, and the other methods have spin only where it found one. Wavenumbers are with the slab held still, so by the reduced mass the stretch of a bond to one of its atoms is too low, by up to about half where that atom is much the lighter. Reactants and products are each at their lowest found, and apart, from runs that aren't among those timed here. Atoms count as bonded within 1.22 times the sum of their covalent radii plus 0.1 Å, and hollows of different stacking aren't told apart.", "search": "The learned potential PET-MAD began 18 scans and 40 guesses with the bonds half made, and refined the lowest, which it also tried at 24 other places. Another learned potential climbed from 32 copies of the lowest tops. DFT tried 1 of the lowest paths, and a lower one may exist. Moves between sites and conformers are taken to be faster than the step. One calculator jumped between all these structures, which is the likely cause of any warning on its trajectory's energy.", "known_errors": ["Against 15 barriers of small molecules on Ru, Rh, Ir and NiAl, derived from measurements (three are those of functionals that match molecular beams, one of them RPBE), the mean absolute error was 0.41 eV (46% of the mean size) in rev-vdW-DF2, 0.50 (55%) in r²SCAN+rVV10, 0.35 (39%) in optB88-vdW and 0.16 (18%) in RPBE. On average rev-vdW-DF2 put the 7 from the gas 0.56 eV (77%) too low, the 5 splittings on the surface 0.29 eV (31%) too low and the 3 recombinations 0.28 eV (22%) too high. In rev-vdW-DF2, 29 differences between them of over 0.2 eV (0.87 on average) were 58% off, and 86% had the right sign. So rev-vdW-DF2 missed our pass mark (0.2 eV and 25%, with differences under 50% off and 85% right in sign). RPBE met it. Trends between faces are barely tested. No measured case had a halogen, a precursor or a large ligand, or was on Mo or a silicide.", "In all 26 whole reactions that were checked against tabulated enthalpies (of metal halides, carbonyls and RuO₄), all four methods put the way from the gaseous precursor to the film too far uphill, by a mean 1.6 to 1.9 eV a molecule (47% to 57% of the mean size). Their spread doesn't show this error, and how it's shared among the steps is unknown.", "A random 162 steps were searched again on PET-MAD alone, about three times as hard and from another seed. In rev-vdW-DF2 its top was over 0.1 eV lower (about 14% of a typical barrier) in 24, and that much higher in 11. Only 10 of the lower ones were converged saddles that lead to the products, and those were at most 0.5 eV lower.", "As a test of the program alone, VASP made r²SCAN+rVV10 single points on the same structures for 1099 steps of smaller fragments without spin. Its barriers differed from our DFT code's by a mean 0.004 eV (0.6% of their mean size), and by at most 0.03."], "outcome": "The top is a saddle that was converged on DFT's forces, with a negative curvature along its mode. DFT relaxations from its two sides gave the structures before and after it. Those could stop at 0.05 eV/Å, so either may be a shelf and no true minimum.", "top_above_the_reactants_eV": {"rev-vdW-DF2": 1.34, "r²SCAN+rVV10": 1.27, "optB88-vdW": 1.29, "RPBE": 1.19, "range": "0.15 eV, 12% of their mean size (0.07 eV without RPBE)"}, "reaction_energy_eV": {"rev-vdW-DF2": 1.0, "r²SCAN+rVV10": 0.82, "optB88-vdW": 0.92, "RPBE": 0.62, "range": "0.38 eV, 45% of their mean size (0.18 eV without RPBE)", "signs": "agree"}, "rates": {"about": "By transition-state theory, at kT/h over the highest in free energy of the top and the two sides, with no tunnelling, diffusion or count of equivalent paths. Where two fragments meet, a constant is per site, and is to be multiplied by both coverages. The adsorbate's atoms vibrate harmonically on a rigid slab, with imaginary modes and those under 50 cm⁻¹ raised to that, which understates the entropy of what is loosely bound.", "°C": [200, 300, 400], "forward": {"rev-vdW-DF2_zero_point_change_to_the_top_eV": -0.03, "rev-vdW-DF2_prefactor_over_the_top_at_300_°C_per_s": "5.9e+12", "log10_rate_constant_per_s": {"rev-vdW-DF2": [-1.3, 1.2, 3.0], "r²SCAN+rVV10": [-0.5, 1.8, 3.5], "optB88-vdW": [-0.7, 1.7, 3.3], "RPBE": [0.3, 2.5, 4.1], "range": [1.6, 1.3, 1.1], "range_without_RPBE": [0.8, 0.6, 0.5]}}, "backward": {"rev-vdW-DF2_zero_point_change_to_the_top_eV": -0.01, "rev-vdW-DF2_prefactor_over_the_top_at_300_°C_per_s": "2.8e+11", "log10_rate_constant_per_s": {"rev-vdW-DF2": [7.9, 8.5, 8.9], "r²SCAN+rVV10": [6.8, 7.6, 8.1], "optB88-vdW": [7.6, 8.3, 8.7], "RPBE": [5.5, 6.5, 7.2], "range": [2.4, 2.0, 1.7], "range_without_RPBE": [1.1, 0.9, 0.8]}}}, "in_rev-vdW-DF2": {"apart": {"Hf(N(CH3)2)(NH3)*": "Hf to 4 Hf and 1 N; N to 1 Hf", "Hf(NH3)*": "Hf to 4 Hf and 1 N", "N(CH3)2*": "N to 1 Hf"}, "along_the_path": {"before": {"eV_against_the_top_on_the_structures_mesh": -1.31, "parting_Hf1–N6_Å": 2.2, "bonded": "Hf to 4 Hf and 1 N; N to 1 Hf"}, "top": {"eV_against_the_top_on_the_structures_mesh": 0.0, "parting_Hf1–N6_Å": 3.31, "bonded": "Hf to 4 Hf and 1 N; N to 1 Hf"}, "after": {"eV_against_the_top_on_the_structures_mesh": -0.21, "parting_Hf1–N6_Å": 3.94, "bonded": "Hf to 4 Hf and 1 N; N to 2 Hf"}}, "at_the_top": {"bonds_to_the_slab_Å": {"Hf1–N(s)": [2.11], "Hf1–Hf(s)": [3.03, 3.08, 3.09, 3.12], "N6–Hf(s)": [2.28]}, "own_bonds_Å": {"C2–N6": 1.45, "N6–C7": 1.45, "Hf1–N11": 2.37}, "bader_charge_e": -0.26, "bader_charges_e": {"Hf1": 0.54, "C2": 0.34, "N6": -1.15, "C7": 0.33, "N11": -1.13}, "work_function_eV": {"clean": 2.87, "with_it": 2.04}, "d_band_centre_of_the_bonded_atoms_when_clean_eV": 1.44, "moment_of_the_cell_μB": 1.12, "largest_move_of_a_slab_atom_Å": 0.25, "wavenumbers_cm-1": "121i 28 46 70 78 83 106 130 140 146 233 237 254 277 305 447 451 477 910 1017 1060 1093 1124 1147 1176 1360 1378 1388 1405 1419 1434 1566 1568 2666 2758 2832 2843 2914 2961 3265 3371 3384", "structure_Å": "Hf1 0.00 0.00 2.04; C2 3.59 -1.66 2.92; H3 4.02 -2.45 3.57; H4 4.42 -1.27 2.29; H5 3.28 -0.82 3.59; N6 2.50 -2.16 2.10; C7 1.56 -2.83 2.96; H8 2.05 -3.62 3.58; H9 1.06 -2.15 3.70; H10 0.75 -3.30 2.37; N11 0.27 0.61 4.31; H12 -0.21 0.03 5.01; H13 -0.10 1.57 4.39; H14 1.26 0.64 4.56; Hf(s) -1.98 0.99 -0.03; Hf(s) 1.13 1.98 -0.02; Hf(s) 2.12 -1.13 0.10; Hf(s) -0.96 -2.10 -0.05; N(s) 0.08 -0.06 -0.07"}}, "run_times": ["a search for a fragment's poses with the learned potential PET-MAD (94 atoms): 937 s on 16 vCPUs (Intel Xeon).", "a search for a step's saddles with the learned potential PET-MAD (94 atoms): 2,163 s on 16 vCPUs (Intel Xeon).", "rev-vdW-DF2 search for a saddle and its ends in our DFT code, with the learned potential PET-MAD choosing the steps (94 atoms): 2,559 s on 16 vCPUs (Intel Xeon).", "rev-vdW-DF2 relaxation of a slab in our DFT code (80 atoms): 41 s on 16 vCPUs (AMD EPYC).", "rev-vdW-DF2 single point on a slab in our DFT code, with a search for lower electronic states, 3 runs (80 to 94 atoms): 50 to 673 s each on 16 vCPUs (AMD EPYC, Intel Xeon).", "r²SCAN+rVV10 single point on a slab in our DFT code, with a search for lower electronic states, 2 runs (80 to 94 atoms): 185 to 3,206 s each on 16 vCPUs (AMD EPYC, Intel Xeon).", "optB88-vdW single point on a slab in our DFT code, with a search for lower electronic states, 2 runs (80 to 94 atoms): 68 to 408 s each on 16 vCPUs (AMD EPYC).", "RPBE single point on a slab in our DFT code, with a search for lower electronic states, 2 runs (80 to 94 atoms): 60 to 483 s each on 16 vCPUs (AMD EPYC).", "searches for saddles and their ends with a learned potential, and not DFT (94 atoms): 46 s on one shared H100.", "rev-vdW-DF2 force constants of an adsorbate by finite differences in our DFT code, 3 runs (94 atoms): 1,178 to 2,129 s each on 16 vCPUs (AMD EPYC, Intel Xeon)."]}